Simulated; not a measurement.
{"formula": "Ba8RhAs3Br4", "space_group": "R-3m", "property": "effective masses", "method": {"name": "r²SCAN+rVV10 without spin–orbit coupling or phonons, as the bare bands' conductivity masses, averaged over each edge's carriers at 300 K", "program": "The DFT code and BoltzTraP2 26.3.1"}, "notes": ["A carrier's mass is the harmonic mean over directions.", "The distance to the next band is the least at one k-point, among the states within 0.1 eV of the edge.", "The calculated cell is nearly 4 copies of a smaller one. That folds the bands, so the next band can be the same one, brought from another wavevector.", "The remaining notes are on the crystal's structure and ground state.", "In our tests on compounds of Rh, Ir, Pd, Pt or Au with oxygen or a halogen, the gap in r²SCAN+rVV10 was typically 30 to 50% narrower than HSE06's, which may itself be too wide."], "caution": "Some of these results are doubtful; see the notes after them.", "values": {"electron_mass_mₑ": 1.2, "electron_masses_by_direction_mₑ": {"in the ab plane": 1.3, "along c": 1.0}, "electron_density_of_states_mass_mₑ": 2.1, "effective_density_of_conduction_states_at_300_K_per_cm3": 7.6e+19, "distance_to_the_next_conduction_band_eV": 0.0, "hole_mass_mₑ": 4.9, "hole_masses_by_direction_mₑ": {"in the ab plane": 4.3, "along c": 6.8}, "hole_density_of_states_mass_mₑ": 11, "effective_density_of_valence_states_at_300_K_per_cm3": 9.2e+20, "distance_to_the_next_valence_band_eV": 0.0}, "structure": {"cell": {"a": 9.37, "c": 23.418}, "sites": [["Ba", "6c", 0, 0, 0.2593], ["Ba", "18h", 0.162, 0.838, 0.0714], ["Rh", "3a", 0, 0, 0], ["As", "9e", 0.5, 0, 0], ["Br", "3b", 0, 0, 0.5], ["Br", "9d", 0.5, 0, 0.5]], "relaxed_in": "r²SCAN+rVV10", "starting_structure": "a calculated one from the Alexandria database"}, "ground_state": {"method": "r²SCAN+rVV10", "program": "dft", "energy_above_hull_meV_per_atom": 0, "magnetic_order": "none"}, "notes_on_the_results": {"notes": ["Two bands meet at the conduction bottom, to within 5 meV."], "on_the_method": {"known_error": "We have no test on bands as narrow as its holes', whose masses depend strongly on the functional, and whose real carriers often hop as small polarons."}}, "run_times": {"this_property": ["r²SCAN+rVV10 single point with band energies, 5 runs (16 atoms, 16 k-points): from 13 s (bands at 16 k-points) to 1.9 min (bands at 320 k-points) on 16 vCPUs, summing to 4.5 min.", "BoltzTraP2, band interpolation and Boltzmann transport (16 atoms, 15 bands, 304 irreducible k-points): 4 s on 4 vCPUs (AMD EPYC).", "Together these used 73 vCPU-minutes."]}}